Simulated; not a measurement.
{"formula": "LaNiBi", "space_group": "F-43m", "property": "dielectric response", "method": {"name": "r²SCAN perturbation theory, at 0 K", "program": "dft"}, "notes": ["In our tests on crystals that have gaps under 1.5 eV and no Pb or Bi, the electronic permittivity was up to 40% off.", "The indices and the reflectance, at normal incidence, hold well below the gap and above the vibrations, and the polarisability is by Clausius and Mossotti's relation.", "The listed frequencies are harmonic, at Γ and transverse, with each degenerate set given once. Stability away from Γ wasn't calculated.", "The static permittivity is for a cell that keeps its shape, so it leaves out any part from a piezoelectric strain.", "The remaining notes are on the crystal's structure and ground state.", "Without spin–orbit coupling, the gap in r²SCAN of a compound of Pb, Bi or Po can be far wider than the real one, as it is in PbTe and Bi₂Te₃.", "With spin–orbit coupling a gap in r²SCAN is usually too narrow, so it needn't be nearer the real one than the gap without."], "caution": "Some of these results are doubtful; see the notes after them.", "values": {"static_permittivity": 24.1, "electronic_permittivity": 20.7, "ionic_permittivity": 3.36, "refractive_index": 4.55, "principal_refractive_indices": [4.552, 4.552, 4.552], "birefringence": 0.0, "reflectance_below_the_gap": 0.409, "electronic_polarisability_Å3_per_formula_unit": 15.6, "static_permittivity_tensor": [[24.1, 0, 0], [0, 24.1, 0], [0, 0, 24.1]], "electronic_permittivity_tensor": [[20.7, 0, 0], [0, 20.7, 0], [0, 0, 20.7]], "born_charges_e": [{"site": "La", "mean": 2.12}, {"site": "Ni", "mean": -1.63}, {"site": "Bi", "mean": -0.49}], "infrared_active_frequencies_cm-1": [108, 139], "permittivity_that_each_adds": [1.74, 1.62], "other_optical_frequencies_cm-1": [], "highest_polar_longitudinal_frequency_cm-1": 145}, "structure": {"cell": {"a": 6.705}, "sites": [["La", "4a", 0, 0, 0], ["Ni", "4c", 0.25, 0.25, 0.25], ["Bi", "4b", 0.5, 0.5, 0.5]], "relaxed_in": "r²SCAN", "starting_structure": "a calculated one from the Open Quantum Materials Database"}, "ground_state": {"method": "r²SCAN", "program": "dft", "energy_above_hull_meV_per_atom": 115, "magnetic_order": "none"}, "notes_on_the_results": {"notes": ["The k-mesh may be coarse for the vibrations. It wasn't refined further, since a small error in their forces would change the static permittivity by under 4%.", "The least direct gap is only 0.89 eV in r²SCAN, whose gaps are usually too narrow, and spin–orbit coupling is left out, so the electronic permittivity and the figures that follow from it may be far off.", "Of the 3.36 that the ions add to the mean permittivity, 1.74 comes from the vibration at 108 cm⁻¹ (kinetic energy 79% Ni and 21% Bi) and 1.62 from that at 139 cm⁻¹ (66% La and 28% Bi). The polar vibrations' mean frequency, weighted by what each adds and taken over inverse squares, is 120 cm⁻¹.", "The lowest optical vibration's kinetic energy is 79% Ni and 21% Bi, and the highest one's 66% La and 28% Bi.", "The remaining notes are on the crystal's structure and ground state.", "Learned potentials relaxed some other structures of this formula and put them higher, and DFT didn't calculate them, so one may still be lower."], "on_the_method": {"known_error": "In our tests against measurements, in r²SCAN, electronic permittivities over 5, in transition metals' compounds, were typically 16% too high (12 crystals), and static ones from 20 to 40 were 16% off (20, mostly measured at room temperature)."}}, "run_times": {"this_property": ["r²SCAN DFPT Γ-point phonons, permittivity and Born charges with their ground state (3 atoms, 7×7×7 k-mesh, further k-points of its own for the field's response): 52 s on 4 vCPUs (Intel Xeon)."]}}